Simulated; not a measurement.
{"formula": "Y3MgIn", "space_group": "Cmcm", "property": "plasma frequency and Fermi velocity", "method": {"name": "r²SCAN", "program": "The DFT code and BoltzTraP2 26.3.1", "known_error": "In our tests on 28 metals, its plasma frequencies missed the measured ones by 13% in the median and were mostly too high, most of all in the magnets Fe and FeSn, at 1.7 and 2.6 times the measured."}, "notes": ["BoltzTraP2 interpolated the bands from 335 irreducible k-points. The sums over the Fermi surface are at 300 K, without spin–orbit coupling. The plasma frequency is Drude's, unscreened. All electrons are taken to have one mean free path λ, which isn't calculated. Correlations that make electrons heavier are left out.", "These are the figures of the magnetic order that is given, and can change much with that order.", "The remaining notes are on the crystal's structure and ground state.", "r²SCAN can give a metal moments that are too large, or that the real one lacks, and can choose the wrong order."], "caution": "The crystal's structure or ground state is in some doubt; see the notes after the results.", "values": {"plasma_frequency_eV": 2.17, "rms_fermi_velocity_1e5_m_per_s": 2.91, "resistivity_times_mean_free_path_1e-16_ohm_m2": 32.5, "lowest_plasma_frequency_eV": 1.91, "highest_plasma_frequency_eV": 2.38, "resistivity_times_mean_free_path_along_best_axis_1e-16_ohm_m2": 27.1, "resistivity_times_mean_free_path_along_worst_axis_1e-16_ohm_m2": 41.7, "spin_polarisation_of_current_percent": 16}, "structure": {"cell": {"a": 5.299, "b": 20.106, "c": 5.3}, "sites": [["Y", "4c", 0, 0.0592, 0.25], ["Y", "4c", 0, 0.2503, 0.25], ["Y", "4c", 0, 0.4409, 0.25], ["Mg", "4c", 0, 0.8463, 0.25], ["In", "4c", 0, 0.6556, 0.25]], "relaxed_in": "r²SCAN", "starting_structure": "a calculated one from the Alexandria database"}, "ground_state": {"method": "r²SCAN", "program": "dft", "energy_above_hull_meV_per_atom": 10, "magnetic_order": "ferromagnetic", "kind_of_order_is_decided_in_this_method": false}, "notes_on_the_results": {"notes": ["The plasma frequency is 2.38 eV along c, 2.18 along a and 1.91 along b, with a root mean square of 2.17.", "The resistivity times λ is 27.1 × 10⁻¹⁶ Ω m² along c, 31.8 along a and 41.7 along b, with a harmonic mean of 32.5.", "The mean plasma frequency is 1.65 eV for the majority spin and 1.41 eV for the minority spin, which add in squares. In these sums the two spins have 0.32 and 0.28 states per eV and atom, with root-mean-square velocities of 3.03 and 2.76 × 10⁵ m/s. With one relaxation time, the current's spin polarisation is 16%, in favour of the majority spin.", "The remaining notes are on the crystal's structure and ground state.", "The magnetic order is undecided, since the lowest states are too close to rank with confidence."]}, "run_times": {"this_property": ["r²SCAN single point with band energies, 5 runs (10 atoms, 336 k-points, spin-polarised): from 26 s (bands at 152 k-points) to 58 s (bands at 320 k-points) on 16 vCPUs (AMD EPYC), summing to 3.3 min.", "BoltzTraP2, band interpolation and Boltzmann transport, 3 runs (10 atoms, 12 bands): from 3 s (56 irreducible k-points) to 4 s (335 irreducible k-points) on 4 vCPUs (AMD EPYC), summing to 10 s.", "Together these used 54 vCPU-minutes."]}}